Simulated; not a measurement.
{"formula": "Ag2GeBr4", "space_group": "Fdd2", "property": "refractive index and optical absorption", "method": {"name": "r²SCAN+rVV10 by independent particles, moved to HSE06's gap, without excitons, local fields, phonons or spin–orbit coupling", "program": "dft", "known_error": "In our tests on 54 crystals with direct gaps over 1.2 eV, it missed the refractive index measured below the gap by 3% on average, while Abbe numbers were about a quarter too high, and absorption near the edge was often only half the measured."}, "notes": ["The onsets share the error of HSE06's gap. In our tests on 80 compounds of Cu or Ag, HSE06 missed the measured gap by 0.35 eV on average, and was usually too narrow.", "Coordinates of k are in the reciprocal axes of the conventional cell.", "The remaining notes are on the crystal's structure and ground state.", "r²SCAN+rVV10 puts Cu's and Ag's filled d levels too high, so such a compound's gap is typically 1 to 2 eV too narrow, and can close."], "caution": "The crystal's structure or ground state is in some doubt; see the notes after the results.", "values": {"refractive_index_at_long_wavelengths": 2.28, "electronic_permittivity": 5.2, "refractive_index_at_589_nm": 2.4, "refractive_index_at_589_nm_by_polarisation": {"along a": 2.44, "along b": 2.4, "along c": 2.37}, "birefringence_at_long_wavelengths": 0.059, "birefringence_at_589_nm": 0.073, "abbe_number": 13, "onset_of_direct_absorption_at_1_per_μm_eV": 3.4, "onset_above_band_gap_eV": 0.44, "onset_of_direct_absorption_at_10_per_μm_eV": 3.7, "direct_absorption_at_589_nm_per_μm": 0, "efficiency_of_an_ideal_solar_cell_0.5_μm_thick_by_direct_absorption_percent": 1.8}, "structure": {"cell": {"a": 13.21, "b": 14.013, "c": 8.128}, "sites": [["Ag", "16b", 0.014, 0.2503, 0], ["Ge", "8a", 0, 0, 0.2757], ["Br", "16b", 0.1247, 0.4218, 0.989], ["Br", "16b", 0.1249, 0.4121, 0.5002]], "relaxed_in": "r²SCAN+rVV10", "starting_structure": "a calculated one from the Alexandria database"}, "ground_state": {"method": "r²SCAN+rVV10", "program": "dft", "energy_above_hull_meV_per_atom": 27, "magnetic_order": "none"}, "notes_on_the_results": {"notes": ["Every transition is moved up by 0.81 eV, which makes the least direct gap 3.17 eV, as in HSE06. The band gap in HSE06 is 2.96 eV, and without phonons nothing is absorbed between the two.", "The transition across r²SCAN+rVV10's least direct gap, at a point near k = (0.29, 0, 0), is weak: its Kane energy 2|p|²/m is 0.25 eV, as a mean over polarisations (0.74 along a, 0.00 along b and 0.01 along c). The first transition at that point whose mean Kane energy is 1 eV or more lies 0.51 eV higher.", "Some polarisation reaches 1 per μm at 3.27 eV, and at 3.51 eV all of them do, a spread of 0.25 eV. By axis, it is first reached at 3.27 eV along a, 3.40 eV along b and 3.51 eV along c.", "Up to 10 eV, the mean ε₂, smoothed by 0.1 eV, has peaks of 6.2 at 5.0 eV, 6.4 at 6.2 eV and 5.9 at 7.7 eV.", "Sunlight (AM1.5G) offers 2.1 mA/cm² above the band gap of 2.96 eV, of which a film 500 nm thick on a mirror, with no reflection at its front, absorbs 0.7 by direct transitions. With only the radiative loss of a perfect absorber with that gap, a film's efficiency would be 1.8%.", "The remaining notes are on the crystal's structure and ground state.", "The crystal's relaxation moved far from the starting structure."]}, "run_times": {"this_property": ["HSE06 single point with band energies (14 atoms, 3×3×3 k-mesh, bands at 6 k-points): 56 s on 16 vCPUs (Intel Xeon).", "r²SCAN+rVV10 single point with independent-particle optics (14 atoms, 45 k-points, 148 bands, k·p interpolation between the k-points): 39 s on 4 vCPUs (AMD EPYC).", "r²SCAN+rVV10 single point with independent-particle optics (14 atoms, 45 k-points, 1 k-point for the optics, 26 empty bands): 31 s on 4 vCPUs (AMD EPYC).", "Together these used 20 vCPU-minutes."]}}